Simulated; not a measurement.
{"formula": "RhAl", "space_group": "Pm-3m", "property": "relaxed structure and ground state", "method": {"name": "revPBE", "program": "dft", "in_general": "The crystal is relaxed with density functional theory in a plane-wave PAW code, using revPBE, a GGA functional, with spin. DFT starts from a learned potential's guess (PET-MAD or PET-OMat) where that lies near the starting structure, and from the starting structure too where the guess goes far. A few collinear magnetic orders are tried wherever a moment survives, and the relaxation keeps the starting symmetry unless such an order lowers it. All this is at 0 K, for perfectly ordered crystals, without zero-point energy, spin–orbit coupling, a Hubbard U or long-range dispersion forces."}, "structure": {"cell": {"a": 3.015}, "sites": [["Rh", "1a", 0, 0, 0], ["Al", "1b", 0.5, 0.5, 0.5]], "relaxed_in": "revPBE", "starting_structure": "a calculated one from the Materials Project", "before_relaxation": {"space_group": "Pm-3m", "cell": {"a": 2.977}, "sites": [["Rh", "1a", 0, 0, 0], ["Al", "1b", 0.5, 0.5, 0.5]]}}, "values": {"volume_Å3_per_atom": 13.7, "density_g_per_cm3": 7.87, "formation_energy_eV_per_atom": -1.068, "band_gap_eV": 0.0, "magnetic_order": "none"}, "notes_on_the_results": {"notes": ["Relaxed RhAl: space group Pm-3m, 2 atoms in the primitive cell, 13.70 Å³ per atom, 7.87 g/cm³", "Neighbours: Rh has 8 Al at 2.61 Å and 6 Rh at 3.01 Å. Al has 8 Rh at 2.61 Å and 6 Al at 3.01 Å.", "Formation energy: −1.068 eV per atom, from fcc Rh (space group Fm-3m) and fcc Al (space group Fm-3m).", "Magnetism: no moments. No lower state came from starting with parallel spins.", "Band gap (revPBE): none, so it is a metal. The density of states at the Fermi level, averaged over about 0.1 eV, is 0.26 per eV per atom."]}, "run_times": {"this_calculation": ["revPBE single point, 4 runs (2 atoms): from 4 s (500 k-points, spin-polarised) to 5 s (2,048 k-points, spin-polarised, light settings) on 4 vCPUs (AMD EPYC), summing to 17 s.", "revPBE relaxation, 2 runs (2 atoms): 5 s (3,456 k-points, 5 steps) and 9 s (8,788 k-points, 4 steps) on 4 vCPUs (AMD EPYC).", "revPBE single point with band energies (2 atoms, 1,458 k-points, bands at 288 k-points): 5 s on 4 vCPUs (AMD EPYC).", "Together these used 2.4 vCPU-minutes."]}}